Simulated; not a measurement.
{"series": "The residual resistivity of W (bcc) with Rh on sites of W", "what_changes": "their number", "about": "These values are gathered from the members' own records, and the series may have further members that aren't given here. A pair of members is compared in the methods that have both. The methods disagree on it if two put it in opposite orders, each by more than any stated margin, and it's otherwise too close to tell if one is within that margin. Signs are counted likewise. A percentage is null where the mean size is within the margin. Agreement between methods doesn't show that they're right.", "quantities": [{"quantity": "the residual resistivity, in µΩ·cm", "methods_and_checks": ["The Kubo–Greenwood formula on plane-wave DFT in VASP, with our own extrapolation from an added scattering rate η to none, in three random supercells of about 200 sites, with their atoms at rest after relaxations by a learned potential and then PBEsol. The cells' scatter leaves a value unsure by several per cent or more, in all the methods alike, so close members' order is unsure. We didn't calculate whether a crystal would hold so much disorder. We compared about 680 of our results with about 3 defects for each 100 sites, in PBEsol, with the dilute limit by another method and program, which they needn't match exactly. In hosts with ample carriers, about 530 defects with no spin gave a median of 0.99 times that limit, with four fifths between 0.78 and 1.22 times, and all between 0.3 and 2.5. Another 70 weak scatterers, whose limit is under 5 µΩ·cm, gave 0.8 to 2.3 times, and 34 that were run with spin 0.2 to 1.9. In semimetals and other hosts with few carriers, 46 gave 0.1 to 3.3 times. That leaves out the cases that we call unresolved and ten whose guests lay in another place, and no larger amount was compared. The functionals share these errors, so their spread is no bound on them. This method narrowly passed its lab check on crystals. r²SCAN (or PBEsol, for three with moments) was off by a factor of 1.32 on average, where our limit for passing is 1.35, against the measured residual resistivities of 21 crystals with 2 to 26% of vacancies or solutes. It gave 0.6 to 1.3 times the measured value, but 3.5 times for one nitride whose perfect crystal is unstable. It put in the right order all ten pairs that differ only in amount, and whose measured values differ by over 20%. None had interstitials or exchanged atoms, and none was of NiAl, TiN, Ru, Mo, Rh or Ir."], "members": [{"member": "3.0 for each 100 of all its sites", "r²SCAN": 19.8, "PBEsol": 18.7, "LDA": 17.6}, {"member": "12.0 for each 100 of all its sites", "r²SCAN": 56.2, "PBEsol": 53.7, "LDA": 52.2}], "agreement": {"margin": 2.0, "all methods": {"on_each_member's_sign": {"agree": 2, "disagree": 0}, "on_each_pair's_order": {"agree": 1, "disagree": 0}}, "PBEsol against r²SCAN": {"on_each_member's_sign": {"agree": 2, "disagree": 0}, "on_each_pair's_order": {"agree": 1, "disagree": 0}, "mean_difference": -1.8, "mean_absolute_difference_as_percent_of_the_mean_size": 4.7, "mean_absolute_difference_in_changes_between_members_as_percent_of_their_mean_size": 3.8}, "LDA against r²SCAN": {"on_each_member's_sign": {"agree": 2, "disagree": 0}, "on_each_pair's_order": {"agree": 1, "disagree": 0}, "mean_difference": -3.1, "mean_absolute_difference_as_percent_of_the_mean_size": 8.2, "mean_absolute_difference_in_changes_between_members_as_percent_of_their_mean_size": 4.9}}}]}